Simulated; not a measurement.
{"formula": "MgZr2Pd2Zn2", "space_group": "C2/m", "property": "Bader charges", "method": {"name": "r²SCAN, with Bader's analysis of the density", "program": "our DFT code", "known_error": "In our tests on over 100 crystals, our DFT code's and VASP's mean charges of an element differed by 0.01 e in the median, and by about 0.3 e at most, in perchlorates, where our DFT code's match a calculation with all the electrons."}, "notes": ["A Bader charge is not an oxidation state: in a salt it's usually smaller, and in an alloy it also counts how the atoms share the space.", "Our own script averages the atoms' charges, and gives any maximum of the density on a bond between two like atoms of a non-metal or metalloid to those atoms.", "Electrons between the atoms, as in an electride, count as an atom's unless the density has a maximum there."], "structure": {"cell": {"a": 9.189, "b": 4.396, "c": 6.378, "beta": 109.17}, "sites": [["Mg", "2a", 0, 0, 0], ["Zr", "4i", 0.3583, 0, 0.2438], ["Pd", "4i", 0.3494, 0, 0.7966], ["Zn", "4i", 0.1146, 0, 0.4397]], "relaxed_in": "r²SCAN", "starting_structure": "a calculated one from the Alexandria database"}, "values": {"mean_charges_e": {"Mg": 1.53, "Zr": 1.49, "Pd": -1.8, "Zn": -0.45}, "mean_basin_volumes_Å3": {"Mg": 5.9, "Zr": 15.8, "Pd": 25.2, "Zn": 16.9}}, "ground_state": {"method": "r²SCAN", "program": "our DFT code", "energy_above_hull_meV_per_atom": 54, "magnetic_order": "none"}, "run_times": {"this_property": ["Our DFT code, r²SCAN single point with Bader charges (7 atoms, 784 k-points): 13 s on 16 vCPUs (AMD EPYC)."]}}